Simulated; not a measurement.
{"formula": "Ba2LaAg5S6", "space_group": "C2/m", "property": "refractive index and optical absorption", "method": {"name": "r²SCAN by independent particles, moved to HSE06's gap, without excitons, local fields, phonons or spin–orbit coupling", "program": "dft", "known_error": "In our tests on 54 crystals with direct gaps over 1.2 eV, it missed the refractive index measured below the gap by 3% on average, while Abbe numbers were about a quarter too high, and absorption near the edge was often only half the measured."}, "notes": ["r²SCAN misplaces the f levels of La, so the transitions from or to them are unreliable.", "The onsets share the error of HSE06's gap. In our tests on 80 compounds of Cu or Ag, HSE06 missed the measured gap by 0.35 eV on average, and was usually too narrow.", "Coordinates of k are in the reciprocal axes of the conventional cell.", "The remaining notes are on the crystal's structure and ground state.", "r²SCAN puts Cu's and Ag's filled d levels too high, so such a compound's gap is typically 0.6 to 1.1 eV too narrow, and can close."], "values": {"refractive_index_at_long_wavelengths": 2.5, "electronic_permittivity": 6.23, "refractive_index_at_589_nm": 2.69, "refractive_index_at_589_nm_by_polarisation": {"along b": 2.66, "at 36° from a": 2.68, "at 41° from c": 2.73}, "birefringence_at_long_wavelengths": 0.072, "birefringence_at_589_nm": 0.071, "abbe_number": null, "onset_of_direct_absorption_at_1_per_μm_eV": 2.47, "onset_above_band_gap_eV": 0.22, "onset_of_direct_absorption_at_10_per_μm_eV": 3.2, "direct_absorption_at_589_nm_per_μm": 0, "efficiency_of_an_ideal_solar_cell_0.5_μm_thick_by_direct_absorption_percent": 10.9}, "structure": {"cell": {"a": 14.029, "b": 4.266, "c": 11.261, "beta": 94.73}, "sites": [["Ag", "2a", 0, 0, 0], ["Ag", "4i", 0.0196, 0, 0.2533], ["Ag", "4i", 0.3562, 0, 0.0358], ["Ba", "4i", 0.2509, 0, 0.709], ["La", "2d", 0, 0.5, 0.5], ["S", "4i", 0.1322, 0, 0.4477], ["S", "4i", 0.1581, 0, 0.0996], ["S", "4i", 0.4141, 0, 0.2574]], "relaxed_in": "r²SCAN", "starting_structure": "a measured one from the Crystallography Open Database"}, "ground_state": {"method": "r²SCAN", "program": "dft", "energy_above_hull_meV_per_atom": 0, "magnetic_order": "none"}, "notes_on_the_results": {"notes": ["Every transition is moved up by 0.52 eV, which makes the least direct gap 2.43 eV, as in HSE06. The band gap in HSE06 is 2.25 eV, and without phonons nothing is absorbed between the two.", "The transition across r²SCAN's least direct gap, at the zone-boundary point k = (1, 0, −0.5), is weak: its Kane energy 2|p|²/m is 0.59 eV, as a mean over polarisations. The first transition at that point whose mean Kane energy is 1 eV or more lies 1.17 eV higher.", "Some polarisation reaches 1 per μm at 2.44 eV, and at 2.84 eV all of them do, a spread of 0.40 eV.", "Up to 9 eV, the mean ε₂, smoothed, has peaks of 9.2 at 5.0 eV and 7.2 at 7.1 eV.", "The mean index rises by 0.2015 from 656 to 486 nm, for an Abbe number of 8.4, which doesn't count, since the crystal absorbs at or near those wavelengths.", "Sunlight (AM1.5G) offers 9.8 mA/cm² above the band gap of 2.25 eV, of which a film 500 nm thick on a mirror, with no reflection at its front, absorbs 6.1. With only the radiative loss of a perfect absorber with that gap, a film's efficiency would be 10.9%."]}, "run_times": {"this_property": ["HSE06 single point with band energies (14 atoms, 36 k-points, bands at 2 k-points): 1.8 min on 16 vCPUs (AMD EPYC).", "r²SCAN single point with independent-particle optics, 2 runs (14 atoms, 60 k-points): 29 s (1 k-point for the optics, 47 empty bands) and 5.9 min (84 empty bands) on 4 vCPUs (AMD EPYC).", "Together these used 54 vCPU-minutes."]}}